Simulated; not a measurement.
{"subject": "Diffusion of one Cu adatom on Cu(100) under 3% of biaxial tension", "series": ["Adatoms on Cu(100) under 3% of biaxial tension, in which the adatom changes", "Cu adatoms on Cu(100), under strain, in which the biaxial strain changes"], "substrate": "The cell has Cu₈₀ and one adatom, in 10.37 × 10.37 Å at 90°, and is 22.6 Å high. It was cut from the fcc crystal (a = 3.561 Å in r²SCAN+rVV10), with close-packed rows along x, and its lowest 32 atoms are held. The clean slab was relaxed in each semilocal method, also from one random shake, which found nothing lower by over 0.02 eV. No other reconstruction was tried, whatever the real face does.", "method": {"r²SCAN+rVV10": "Plane-wave PAW in our DFT code, with a cutoff of 450 eV (the middle of a smooth one), 3 × 3 k-points centred on Γ, Gaussian smearing of 0.15 eV extrapolated to zero, and a dipole correction. Sites and saddles were run without spin, unless a test of each found a lower magnetic state. Each site and saddle is converged to 0.03 eV/Å on DFT's own forces, and each saddle's DFT curvature along its path is negative or nearly zero, unless a doubt says otherwise. Forces had an SCF tolerance of 1e-6 eV an atom, which is looser than the default. Each energy had the default, and the program's search for lower electronic states.", "PBEsol": "Converged in the same way at its own lattice constant (+0.1%), with a cutoff of 420 eV. Its points began at r²SCAN+rVV10's, and it had no search of its own for other sites or paths.", "RPBE": "Converged in the same way at its own lattice constant (+3.2%), with a cutoff of 420 eV. Its points began at r²SCAN+rVV10's, and it had no search of its own for other sites or paths.", "search": "The learned potential PET-MAD-S v1.6.0 and then PET-OMAD-S v1.0.0, corrected to this case's 10 r²SCAN+rVV10 points, proposed the structures. From 5 unlike places it found 1 site and traced 1 path between sites, and 2 exchanges with one surface atom, of which DFT followed the lowest if it came within about 0.6 eV of the hops. Every energy here is DFT's, but which sites a saddle joins, and the stability of each point in other directions, rest on that corrected potential.", "left_out": "The energies have no zero-point or thermal part, and no spin–orbit coupling. The cell is neutral, and the surface has no defects but those named."}, "known_errors": ["No measurement on a strained, capped, alloyed or partly covered metal was compared. Against 87 measured barriers on flat faces, mostly of metals, r²SCAN+rVV10's median error is 26% (0.08 eV), more often too high than too low, which misses our mark of 20%. Between cases that share an adatom or a substrate and differ by over 0.1 eV, it has the right order in 169 of 186 pairs, with a mean error of 47% of the mean difference. The measurements have errors too, and those of different laboratories sometimes differ severalfold. On the 67 that all three have, the median errors are 25% in r²SCAN+rVV10, 26% in PBEsol and 19% in RPBE.", "Against 26 measured adsorption energies of metal atoms, nearly all on metals, r²SCAN+rVV10's median error is 26% (0.53 eV; always guessing the measured median gives 15%), and it binds too strongly in 21. That misses our mark of 10%.", "A harder search from other starts, begun on another potential, was made for 24 random cases of this sort. It changed none of 31 barriers by over 0.03 eV, and 2 more had a value in only one of the searches. Rearranged structures are only met by chance, and it met one over 0.1 eV below the usual search's lowest in 1 of those cases. In one its lowest site was 1.6 eV (20%) higher.", "In 15 random cases on flat metals, two more layers with a finer k-mesh and more vacuum changed barriers by a mean of 0.01 eV (2% of their mean size) and at most 0.03 eV, and adsorption energies by a mean of 0.04 eV (1% or less of their mean size) and at most 0.14 eV. In 1 case the larger cell gave no barrier. In one more the two cells' lowest sites were unlike structures, 2.8 eV apart.", "In 11 random cases on flat metals, a wider cell changed barriers by a mean of 0.01 eV (3% of their mean size) and at most 0.07 eV, and adsorption energies by a mean of 0.04 eV (1% of their mean size) and at most 0.11 eV. In one more the two cells' lowest sites were unlike structures, 1.1 eV apart."], "meanings": "An adsorption energy is from the clean slab and the free atom, and is negative where the atom binds. A barrier for hopping is the highest saddle on the lowest route that was found from the adatom's lowest site to a copy of it, less that site's energy. A structure counts as rearranged, and not as a site, if an atom of the slab has left its place, or if the adatom lies over 2 Å below where it would touch the slab from above (by covalent radii). In an exchange the adatom takes a surface atom's place, and that atom becomes the adatom. Its barrier also counts from the lowest site.", "energies_eV": {"barrier for hopping, in the easiest direction": {"r²SCAN+rVV10": 0.687, "PBEsol": 0.695, "RPBE": 0.56}, "barrier for exchange with a surface atom": {"r²SCAN+rVV10": 0.623, "PBEsol": 0.613, "RPBE": 0.528}, "adsorption energy": {"r²SCAN+rVV10": -3.474, "PBEsol": -3.426, "RPBE": -2.551}}, "agreement_between_methods": ["The barrier for hopping spans 0.135 eV among these 3 methods, or 21% of their mean size.", "The adsorption energy spans 0.923 eV among these 3 methods, or 29% of their mean size.", "Of the easiest hop and exchange, exchange is lower in r²SCAN+rVV10, PBEsol and RPBE.", "They agree on the sign of each energy that more than one of them gives."], "second_code": "r²SCAN+rVV10 single points in VASP, on our DFT code's structures in that functional, at 600 eV and with its own PAW datasets, put the barrier for hopping in the easiest direction at 0.686 eV. That is -0.001 eV (-0%) from our DFT code's, and VASP's largest force on a free atom is 0.02 eV/Å.", "rates_per_second": {"about": "At 25, 100, 250 and 400 °C, for crossing one copy of that saddle from the site that its barrier counts from, by transition-state theory with no tunnelling or recrossing. Every method takes r²SCAN+rVV10's prefactors, which treat the adatom alone, on a held slab, as a quantum harmonic oscillator. The prefactors haven't been checked against measurements, and an error of 0.1 eV in a barrier changes a rate 49-fold at 25 °C and 5.6-fold at 400 °C.", "hopping, in the easiest direction": {"prefactor": "4.0e12, 4.0e12, 4.0e12, 4.0e12 (from vibrations of 4.2, 4.2 and 4.9 THz at the site, and 3.8 and 5.6 THz across the saddle)", "r²SCAN+rVV10": "9.8e0, 2.1e3, 9.6e5, 2.9e7", "PBEsol": "7.2e0, 1.6e3, 8.0e5, 2.5e7", "RPBE": "1.4e3, 1.1e5, 1.6e7, 2.5e8", "fastest_over_slowest": "1.9e2, 67, 20, 10"}, "exchange with a surface atom": {"prefactor": "4.0e12, 4.0e12, 4.0e12, 4.0e12 (assumed to be that for hopping in the easiest direction, so these rates may be tenfold off or more)", "r²SCAN+rVV10": "1.2e2, 1.5e4, 4.0e6, 8.6e7", "PBEsol": "1.7e2, 2.1e4, 4.9e6, 1.0e8", "RPBE": "4.8e3, 3.0e5, 3.3e7, 4.4e8", "fastest_over_slowest": "40, 19, 8.2, 5.1"}}, "routes_in_r²SCAN+rVV10": {"barrier for hopping, in the easiest direction": "Routes of this height span the whole plane. On the corrected potential one of them has 1 move, of 2.6 Å, and advances by (2.6, 0.0) Å.", "barrier for exchange with a surface atom": "On the corrected potential the Cu atom that is pushed out ends 3.7 Å from where the adatom was."}, "sites_and_saddles_in_r²SCAN+rVV10": {"lowest site": {"place": "a fourfold hollow", "nearest_neighbours_A": "4 Cu at 2.37", "height_over_the_clean_slab's_outermost_atom_A": 1.45, "most_displaced_atom_of_the_slab": "Cu, by 0.06 Å", "adatom's_Bader_charge_e": -0.04, "adatom's_Hirshfeld_moment_muB": 0.0, "change_in_the_work_function_eV": -0.1, "atoms_around_the_adatom_A": "Cu 0.00 0.00 0.00; Cu 1.33 -1.34 -1.43; Cu 1.34 1.34 -1.43; Cu -1.34 1.34 -1.43; Cu -1.34 -1.34 -1.43; Cu 0.00 0.00 -3.07; Cu 2.60 0.00 -3.10; Cu 0.00 2.60 -3.10; Cu 0.00 -2.60 -3.10; Cu -2.61 0.00 -3.10"}, "saddle of the hop": {"energy_over_the_lowest_site_eV": 0.687, "place": "a bridge", "nearest_neighbours_A": "2 Cu at 2.28", "height_over_the_clean_slab's_outermost_atom_A": 1.76, "most_displaced_atom_of_the_slab": "Cu, by 0.10 Å", "adatom's_Bader_charge_e": 0.0, "adatom's_Hirshfeld_moment_muB": 0.0, "change_in_the_work_function_eV": -0.2, "adatom's_rough_share_of_the_motion_along_the_path": 0.95, "atoms_around_the_adatom_A": "Cu 0.00 0.00 0.00; Cu 0.00 -1.37 -1.82; Cu 0.00 1.37 -1.82; Cu 2.55 1.29 -1.71; Cu 2.55 -1.29 -1.72; Cu -2.55 1.29 -1.72; Cu -2.55 -1.29 -1.72; Cu -1.31 0.00 -3.44; Cu 1.31 0.00 -3.44"}, "saddle of the exchange": {"energy_over_the_lowest_site_eV": 0.623, "nearest_neighbours_A": "1 Cu at 2.28, 2 Cu at 2.29, 1 Cu at 2.43, 1 Cu at 2.56", "height_over_the_clean_slab's_outermost_atom_A": 0.72, "most_displaced_atom_of_the_slab": "Cu, by 1.34 Å, with its neighbours 1 Cu at 2.28, 2 Cu at 2.29, 1 Cu at 2.43, 1 Cu at 2.56 Å", "adatom's_Bader_charge_e": -0.06, "adatom's_Hirshfeld_moment_muB": 0.0, "change_in_the_work_function_eV": 0.08, "adatom's_rough_share_of_the_motion_along_the_path": 0.45, "atoms_around_the_adatom_A": "Cu 0.00 0.00 0.00; Cu -1.61 -1.61 0.00; Cu -0.89 1.99 -0.70; Cu 1.99 -0.89 -0.70; Cu 0.49 0.48 -2.33; Cu 1.75 1.75 -0.67; Cu -2.06 0.46 -2.25; Cu 0.46 -2.07 -2.26; Cu -0.72 -3.60 -0.70; Cu -3.60 -0.72 -0.70; Cu -2.10 -2.09 -2.33; Cu 0.50 3.08 -2.39; Cu 3.08 0.50 -2.39; Cu -3.43 1.82 -0.72; Cu 1.82 -3.43 -0.72"}}, "clean_surface": {"work_function_eV": {"r²SCAN+rVV10": 4.54, "PBEsol": 4.58, "RPBE": 4.27}, "top_layer's_d_band_centre_from_the_Fermi_level_eV": {"r²SCAN+rVV10": {"Cu": -2.43}}}, "free_atom": {"moment_muB": {"r²SCAN+rVV10": 1.0, "PBEsol": 1.0, "RPBE": 1.0}}, "run_times": ["r²SCAN+rVV10 relaxation of a bulk metal in our DFT code (1 atoms): 8 s on 8 vCPUs (AMD EPYC).", "r²SCAN+rVV10 relaxation of a clean slab in our DFT code (80 atoms): 387 s on 16 vCPUs (AMD EPYC).", "search for sites and paths on the learned potential PET-MAD-S v1.6.0 (81 atoms): 97 s on 8 vCPUs (Intel Xeon).", "r²SCAN+rVV10 single points that steer the search in our DFT code, 2 runs (81 atoms): 31 to 155 s each on 16 vCPUs (AMD EPYC).", "search for sites and paths on the learned potential PET-OMAD-S v1.0.0, corrected to the DFT points so far, 2 runs (81 atoms): 246 to 338 s each on 8 vCPUs (AMD EPYC).", "r²SCAN+rVV10 points that settle a minimum, and its search for lower states, in our DFT code (81 atoms): 385 s on 16 vCPUs (AMD EPYC).", "r²SCAN+rVV10 points that settle a saddle, and its search for lower states, in our DFT code, 2 runs (81 atoms): 583 to 596 s each on 16 vCPUs (AMD EPYC).", "r²SCAN+rVV10 single point of a clean slab, with the search for lower states, in our DFT code (80 atoms): 411 s on 16 vCPUs (AMD EPYC).", "r²SCAN+rVV10 states of a free atom in our DFT code (1 atoms): 31 s on 8 vCPUs (AMD EPYC).", "r²SCAN+rVV10 single points for the adatom's vibrations in our DFT code, 2 runs (81 atoms): 217 to 222 s each on 16 vCPUs (AMD EPYC).", "PBEsol relaxation of a bulk metal in our DFT code (1 atoms): 7 s on 8 vCPUs (AMD EPYC).", "PBEsol relaxation of a clean slab in our DFT code, 2 runs (80 atoms): 22 to 308 s each on 16 vCPUs (AMD EPYC).", "PBEsol single point of a clean slab, with the search for lower states, in our DFT code (80 atoms): 300 s on 16 vCPUs (AMD EPYC).", "PBEsol states of a free atom in our DFT code (1 atoms): 11 s on 8 vCPUs (AMD EPYC).", "PBEsol points that settle a minimum, and its search for lower states, in our DFT code (81 atoms): 199 s on 16 vCPUs (AMD EPYC).", "PBEsol points that settle a saddle, and its search for lower states, in our DFT code, 2 runs (81 atoms): 232 to 265 s each on 16 vCPUs (AMD EPYC).", "RPBE relaxation of a bulk metal in our DFT code (1 atoms): 6 s on 8 vCPUs (AMD EPYC).", "RPBE relaxation of a clean slab in our DFT code, 2 runs (80 atoms): 18 to 238 s each on 16 vCPUs (AMD EPYC).", "RPBE single point of a clean slab, with the search for lower states, in our DFT code (80 atoms): 323 s on 16 vCPUs (AMD EPYC).", "RPBE states of a free atom in our DFT code (1 atoms): 11 s on 8 vCPUs (AMD EPYC).", "RPBE points that settle a minimum, and its search for lower states, in our DFT code (81 atoms): 254 s on 16 vCPUs (AMD EPYC).", "RPBE points that settle a saddle, and its search for lower states, in our DFT code, 2 runs (81 atoms): 263 to 282 s each on 16 vCPUs (AMD EPYC)."]}